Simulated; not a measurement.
{"formula": "Cu2Sc2O5", "space_group": "Pna2_1", "property": "vacancy", "of": {"defect": "O vacancy", "site": ["O", "4a", 0.1247, 0.2101, 0.5549], "charge": 0}, "method": {"name": "r²SCAN supercell, relaxed in a fixed cell", "program": "dft", "known_error": "In 25 pure metals the vacancy's energy was 0.3 eV from the measured one on average and up to 1.1 eV off, and O's in twelve oxides 0.8 eV and up to 1.9; no alloy or metallic compound was checked, and of magnetic compounds only two oxides, whose O vacancies were 0.3 and 0.9 eV too high."}, "notes": ["It is in an antiferromagnetic supercell of 108 atoms that repeats every 9.7 Å.", "In the compound the chemical potential of O is at most its element's, and wherever it is lower, the vacancy costs less by as much.", "Only the neutral defect was calculated, though in a crystal with a gap a charged one may cost less.", "An element's sites are numbered in the order in which the structure lists them.", "The remaining notes are on the crystal's structure and ground state.", "r²SCAN can choose the wrong magnetic order, or give one to a crystal that really has none."], "caution": "The crystal's structure or ground state is in some doubt; see the notes after the results.", "values": {"formation_energy_with_its_atom_put_in_its_element_eV": 3.09, "the_same_with_no_atom_moved_eV": 3.65, "element_as": "O₂ molecules", "change_of_net_moment_muB": 2.0}, "structure": {"cell": {"a": 10.438, "b": 3.217, "c": 12.016}, "sites": [["Cu", "4a", 0.0095, 0.1559, 0], ["Cu", "4a", 0.2398, 0.3513, 0.1098], ["Sc", "4a", 0.0397, 0.2828, 0.7202], ["Sc", "4a", 0.2105, 0.2831, 0.3901], ["O", "4a", 0.0682, 0.2161, 0.1546], ["O", "4a", 0.0799, 0.7736, 0.3574], ["O", "4a", 0.1247, 0.2101, 0.5549], ["O", "4a", 0.1703, 0.7855, 0.7523], ["O", "4a", 0.1812, 0.2895, 0.9549]], "relaxed_in": "r²SCAN", "starting_structure": "a measured one from the Crystallography Open Database"}, "ground_state": {"method": "r²SCAN", "program": "dft", "energy_above_hull_meV_per_atom": 40, "magnetic_order": "antiferromagnetic"}, "notes_on_the_results": {"notes": ["Of the sites that DFT relaxed, the cheapest is O3.", "Relaxing moves the nearest atoms: 2 Cu by 0.10 Å inwards on average; 2 Sc by 0.13 Å outwards on average.", "The crystal's gap in r²SCAN is 1.35 eV, and the vacancy leaves 2.0 electrons in it, about 1.0 eV above the valence band. Further filled levels lie up to about 0.2 eV above the valence band. In so small a cell, the vacancy's energy can lie 0.5 eV from a lone one's.", "A learned potential (PET-OMat) gave DFT its first guesses, and found no other low minimum by pushing the atoms around this vacancy. Also relaxed: O1, 0.22 eV higher (its largest move is Cu's 0.25 Å and its highest filled level lies about 0.7 eV above the valence band); O5, 0.22 eV higher (its largest move is Cu's 0.26 Å and its highest filled level lies about 0.7 eV above the valence band). Further sites were relaxed only with that potential, which puts O4 and O2 higher, though it can misrank them.", "The remaining notes are on the crystal's structure and ground state.", "Without a U, the gap in r²SCAN of a compound with moments on an open d shell can be several times too narrow."]}, "run_times": {"this_property": ["The learned potential PET-OMat, relaxations of a supercell with a vacancy (107 atoms, 5 defect positions): 60 s on 16 vCPUs (AMD EPYC).", "r²SCAN relaxation in a fixed cell, 4 runs (4 k-points, spin-polarised): from 82 s (108 atoms, 5 steps) to 2.0 min (107 atoms, 7 steps) on 16 vCPUs (AMD EPYC), summing to 6.9 min.", "r²SCAN single point, 5 runs (spin-polarised): from 58 s (36 atoms, 81 k-points) to 5.3 min (107 atoms, 3×3×3 k-mesh) on 16 vCPUs (AMD EPYC), summing to 10 min.", "r²SCAN single point (36 atoms, 12 k-points, spin-polarised): 54 s on 4 vCPUs (AMD EPYC).", "Together these used 4.9 vCPU-hours.", "Its runs, timed or not, include those on the perfect crystal, but not any shared ones behind its element's energy."]}}